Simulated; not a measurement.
{"formula": "KDyO2", "space_group": "R-3m", "property": "band gap", "method": {"name": "HSE06, without phonons or spin–orbit coupling", "program": "our DFT code", "known_error": "In our tests on crystals other than halides to which it gave 4 to 6 eV, HSE06 missed 14 measured band gaps by 0.4 eV on average, nearly always too narrow, and 28 edges of absorption by as much, either way."}, "notes": ["Real 4f levels can lie within the gap, and absorb light below it.", "Coordinates of k are in the reciprocal axes of the conventional cell.", "The remaining notes are on the crystal's structure and ground state.", "Dy is calculated as trivalent, with its 4f electrons held in the core, so their moment and levels are left out. Its PAW file is pslibrary's, regenerated with an added f projector that was set by agreement with VASP."], "structure": {"cell": {"a": 3.453, "c": 18.583}, "sites": [["K", "3a", 0, 0, 0], ["Dy", "3b", 0, 0, 0.5], ["O", "6c", 0, 0, 0.2287]], "relaxed_in": "r²SCAN", "starting_structure": "a calculated one from the Materials Project"}, "values": {"band_gap_eV": 5.53, "gap_type": "indirect", "valence_top_at": "Γ", "conduction_bottom_at": "zone-boundary point k = (0, 0.5, 1)", "least_direct_gap_eV": 5.66, "least_direct_gap_at": "Γ"}, "ground_state": {"method": "r²SCAN", "program": "our DFT code", "energy_above_hull_meV_per_atom": 0, "band_gap_eV": 4.48, "magnetic_order_without_4f_moments": "none"}, "run_times": {"this_property": ["Our DFT code, HSE06 single point with band energies (4 atoms, 100 k-points, bands at 3 k-points): 17 s on 16 vCPUs (AMD EPYC)."]}}